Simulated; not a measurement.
{"formula": "CuTi2O2(PO4)2", "space_group": "P2_1/c", "property": "relaxed structure and formation energy", "method": {"name": "r²SCAN", "program": "dft", "known_error": "On oxides and halides in our tests, it missed measured formation enthalpies by 0.07 eV per atom and volumes by 1% on average. Its competing phases and elements may have used any of our builds. Put on one zero, their energies agreed within 0.13 meV per atom in nine of ten, but about one magnetic run in fifty ended in another state."}, "notes": ["A learned potential took the relaxation's first steps, and DFT finished it. No distortion of lower symmetry was looked for, except any that an order of spins or orbitals brings, so the crystal may be unstable against one.", "The hull is built from a list of measured and predicted phases of these elements, in the same method. Most of those were relaxed by a learned potential and then loosely by DFT, which in a few left the potential's cell as it was.", "In our tests the cohesive energies of 22 transition metals missed by 0.4 eV per atom on average, and a compound carries its elements' errors in proportion.", "A label such as O1 counts that element's sites, in the structure's order.", "The formation energy is relative to fcc Cu, ω-Ti (lower in r²SCAN than its usual form), black P (measured enthalpies usually start from red P or else from white P, which lies higher) and O₂ molecules.", "Our list of phases has no other structure of this formula, so none was compared.", "The relaxed crystal is itself among the listed phases, one from the Materials Project.", "r²SCAN can choose the wrong magnetic order, or give one to a crystal that really has none."], "caution": "Some of these results are doubtful; see the notes after them.", "structure": {"cell": {"a": 7.055, "b": 7.845, "c": 7.281, "beta": 119.11}, "sites": [["Cu", "2a", 0, 0, 0], ["Ti", "4e", 0.2626, 0.2184, 0.4644], ["P", "4e", 0.2502, 0.5977, 0.2521], ["O", "4e", 0.0565, 0.7122, 0.1221], ["O", "4e", 0.1843, 0.029, 0.8755], ["O", "4e", 0.2248, 0.1474, 0.2222], ["O", "4e", 0.3126, 0.0096, 0.6142], ["O", "4e", 0.4413, 0.7075, 0.4032]], "relaxed_in": "r²SCAN", "before_relaxation": {"source": "a calculated one from the Materials Project", "space_group": "P2_1/c", "cell": {"a": 7.146, "b": 7.921, "c": 7.389, "beta": 119.42}, "sites": [["Cu", "2a", 0, 0, 0], ["Ti", "4e", 0.2622, 0.2184, 0.465], ["P", "4e", 0.2499, 0.5975, 0.2533], ["O", "4e", 0.0561, 0.7116, 0.1244], ["O", "4e", 0.1877, 0.0283, 0.8794], ["O", "4e", 0.2241, 0.1467, 0.2239], ["O", "4e", 0.3096, 0.0108, 0.6156], ["O", "4e", 0.4415, 0.7083, 0.4003]]}}, "values": {"formation_energy_eV_per_atom": -2.573, "energy_above_hull_meV_per_atom": 0, "cohesive_energy_eV_per_atom": 5.8, "band_gap_eV": 1.42, "gap_is_direct": true, "least_direct_gap_eV": 1.42, "density_g_per_cm3": 3.6, "volume_Å3_per_atom": 11.74, "magnetic_order": "ferromagnetic", "kind_of_order_is_decided_in_this_method": false, "net_moment_μB_per_formula_unit": 1.0, "dimensions_of_bonding": 3, "is_polar": false, "nearest_neighbours_Å": {"P–O": 1.52, "Ti–O": 1.74, "Cu–O": 1.93}, "neighbours": {"Cu": "6 O (2 at 1.93, 2 at 1.99 and 2 at 2.39 Å)", "Ti": "6 O at 1.74 to 2.28 Å [TiO₆ octahedron, uneven bonds, angles 72 to 101°]", "P": "4 O (1 at 1.52, 2 at 1.53 and 1 at 1.55 Å)", "O1": "1 P at 1.52 Å, 1 Ti at 2.02 Å (P–O–Ti 137°) and 1 Cu at 2.39 Å", "O2": "1 P at 1.55 Å, 1 Cu at 1.93 Å and 1 Ti at 2.07 Å", "O3": "2 Ti at 1.74 and 2.28 Å and 1 Cu at 1.99 Å", "O4 and O5": "1 P at 1.53 Å and 1 Ti at 1.90 to 1.92 Å (P–O–Ti 145 to 154°)"}, "shortest_distances_of_other_pairs_Å": {"Cu–Ti": 2.97, "Ti–Ti": 3.67}, "lowest_mixture_of_other_formulas": [{"formula": "Ti2O(PO4)2", "space_group": "C2/m", "share_of_atoms": 0.578, "formation_energy_eV_per_atom": -2.845, "structure_is_by_analogy": true}, {"formula": "Cu3(PO4)2", "space_group": "P-1", "share_of_atoms": 0.289, "formation_energy_eV_per_atom": -1.667, "structure_is_from": "the Materials Project"}, {"formula": "TiO2", "space_group": "I4_1/amd", "share_of_atoms": 0.133, "formation_energy_eV_per_atom": -3.326, "structure_is_from": "the Materials Project"}], "energy_above_that_mixture_meV_per_atom": -4}, "measured": ["Measured: density 3.729 g/cm³ (α, powder, calculated from X-ray cell, X-ray diffraction).", "Measured: density 3.71 g/cm³ (α, powder)."], "notes_on_the_results": {"notes": ["Another state ties with parallel spins, which are shown by convention.", "The lowest orders that were compared lie within 1 meV per magnetic atom of each other, so in this method the crystal would order only below about 10 K, if at all, unless other pairs of spins couple more strongly.", "Through its 6 O, Cu shares faces with 2 Ti, and corners with 2 Ti and 4 P. Through its 6 O, Ti shares a face with 1 Cu, and corners with 1 Cu, 2 Ti (Ti–O–Ti 132°) and 4 P. Through its 4 O, P shares corners with 2 Cu and 4 Ti.", "The TiO₂ in the mixture lies 14 meV per atom below its usual form, which is in space group P4_2/mnm (COD 9001681).", "The magnetic order is undecided, since the lowest states are too close to rank with confidence.", "The gap depends on the order: in r²SCAN and on the same k-points, another state, with opposed spins and no net moment, has a gap that is 0.16 eV wider.", "The band gap is direct, at Γ. Both edges of the gap belong to the minority spin. The conduction bands are as low at the zone-boundary point k = (0.5, 0, 0), to within 0.01 eV. Here k is in the reciprocal axes of the conventional cell.", "Without a U, the gap in r²SCAN of a compound with moments on an open d shell can be several times too narrow."]}, "run_times": {"relaxation_and_ground_state": ["The learned potential PET-MAD, first guess at the structure, which DFT may not use (30 atoms): 16 s on 4 vCPUs (AMD EPYC).", "r²SCAN single point, 15 runs (spin-polarised): from 10 s (30 atoms, 36 k-points, light settings) to 68 s (60 atoms, 72 k-points) on 16 vCPUs (AMD EPYC), summing to 6.7 min.", "r²SCAN single point (30 atoms, 32 k-points, light settings): 15 s on 4 vCPUs (AMD EPYC).", "r²SCAN relaxation (30 atoms, 32 k-points, spin-polarised, 6 steps): 18 s on 16 vCPUs (AMD EPYC).", "r²SCAN single point with band energies, 3 runs (30 atoms, 144 k-points, spin-polarised): from 31 s (bands at 15 k-points) to 45 s (bands at 76 k-points) on 16 vCPUs (AMD EPYC), summing to 1.9 min.", "Together these used 2.4 vCPU-hours."]}}